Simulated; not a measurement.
{"material": "amorphous Si₇₁Zr₂₀B₉ oxide", "nominal_atomic_percent": {"B": 3.05, "O": 66.16, "Si": 24.03, "Zr": 6.77}, "how_its_cells_were_made": "The learned potential PET-MAD-S 1.6 cooled 6 melts of about 100 atoms (starting temperature 4300 to 4500 K) at 120 K/ps, with its pressure corrected to DFT's, to 45% of their starting temperature, and then to 300 K in a few ps. VASP, in r²SCAN+rVV10 without spin, then relaxed each glass's atoms and volume at 0 K. Springs kept the hot anions from pairing. So fast a quench leaves more disorder than a real glass has, and the composition may really crystallise or unmix.", "caution": "Some of these results are doubtful; see the notes after them.", "cell": "Number 4 of 6. One cell's values scatter about the glass's.", "atoms_in_the_cell": {"B": 2, "O": 65, "Si": 24, "Zr": 7}, "structure": {"method": "A learned potential's quench, last relaxed in r²SCAN+rVV10 by our DFT code.", "cubic_cell_side_angstrom": 11.53, "positions_angstrom": {"B": [[3.0, 6.22, 8.96], [4.03, 4.03, 9.44]], "O": [[2.34, 2.76, 7.08], [6.17, 10.71, 6.69], [0.01, 3.6, 1.49], [9.98, 8.36, 8.79], [4.09, 0.74, 7.43], [5.59, 10.41, 0.94], [6.93, 6.04, 2.11], [8.45, 11.32, 1.35], [3.01, 4.94, 9.0], [1.51, 9.27, 3.05], [8.8, 6.15, 9.35], [4.81, 10.76, 4.45], [9.05, 4.45, 1.84], [2.8, 7.86, 0.65], [2.39, 1.47, 9.35], [5.77, 1.42, 5.49], [0.63, 8.48, 10.35], [4.32, 1.55, 3.27], [2.61, 3.38, 4.01], [8.42, 6.99, 6.87], [0.61, 10.22, 5.28], [9.37, 0.68, 4.08], [4.82, 8.01, 2.98], [5.62, 5.86, 8.07], [4.63, 9.11, 10.27], [1.58, 0.25, 7.13], [7.36, 4.0, 8.76], [9.71, 9.1, 11.37], [3.78, 3.51, 1.65], [10.33, 3.15, 3.78], [10.28, 1.73, 0.16], [7.45, 4.89, 11.27], [0.19, 1.33, 5.12], [8.06, 8.69, 2.15], [11.44, 1.17, 2.47], [7.11, 8.61, 11.27], [10.28, 1.53, 9.01], [10.94, 10.62, 9.57], [4.79, 3.46, 8.49], [2.35, 10.83, 10.91], [10.55, 11.38, 6.99], [9.52, 3.75, 10.16], [7.26, 8.25, 8.58], [8.55, 11.12, 8.6], [8.04, 1.5, 10.39], [6.5, 11.08, 10.31], [6.68, 0.46, 3.08], [7.12, 9.42, 4.48], [2.87, 7.45, 8.91], [8.94, 6.8, 0.63], [1.97, 6.42, 3.45], [6.54, 1.24, 8.17], [5.22, 3.99, 3.83], [5.16, 8.48, 5.93], [10.99, 5.63, 3.16], [1.35, 1.64, 0.25], [3.89, 1.38, 11.47], [0.72, 5.37, 5.51], [6.05, 2.45, 0.74], [4.18, 3.9, 10.75], [6.26, 4.0, 6.33], [3.98, 5.19, 5.79], [6.33, 6.22, 4.96], [0.0, 7.77, 4.61], [10.36, 9.74, 3.35]], "Si": [[0.21, 9.28, 4.03], [5.46, 4.85, 5.18], [4.53, 2.81, 0.39], [5.41, 0.7, 4.06], [5.78, 9.83, 5.37], [2.46, 0.9, 10.87], [10.71, 9.08, 10.07], [8.07, 5.51, 1.11], [8.27, 4.74, 9.88], [9.57, 2.16, 10.33], [2.61, 1.32, 7.75], [3.97, 3.14, 3.2], [8.48, 8.35, 0.58], [7.39, 0.45, 9.29], [0.04, 2.02, 1.09], [10.13, 11.52, 8.52], [0.52, 6.3, 4.19], [10.48, 4.23, 2.57], [0.36, 0.04, 6.1], [5.9, 9.67, 11.04], [5.62, 0.69, 6.95], [10.68, 1.57, 3.87], [8.69, 7.47, 8.41], [6.05, 4.31, 7.9]], "Zr": [[8.58, 10.61, 3.19], [2.28, 4.19, 5.73], [6.71, 0.54, 0.95], [6.42, 7.35, 7.03], [2.87, 7.94, 2.57], [6.63, 7.56, 3.33], [2.59, 8.9, 10.56]]}}, "density": {"method": "The volume that VASP's r²SCAN+rVV10 gave after the learned potential's quench.", "known_error": "It was 4% from the measured density (root mean square) in 45 oxide glasses and dense films.", "g_per_cm3": 2.57}, "thermal_conductivity": {"method": "Calculated by the harmonic theory of Allen and Feldman, in r²SCAN+rVV10 without spin, by our plane-wave PAW DFT code. That relaxed the cell's atoms again at its volume, to 0.003 eV/Å, and found its force constants by perturbation theory, at 500 eV and Γ. They were interpolated to 4×4×4 wavevectors, with the long-ranged forces of the Born charges. A mode's diffusivity sums its couplings to the others by the heat flux, and we gave that sum's delta function a Gaussian's standard deviation of 1.5 meV, which is four spacings of the lower half of the modes. The modes have Bose–Einstein statistics, and the structure is frozen at every temperature. Anharmonicity, the long free paths of sound waves, any electrons' heat and a film's interfaces are left out.", "known_error": "It usually reads low, and it failed its check on films. For about 55 bulk oxide glasses at room temperature, it gave a median 0.8 of the measured value, and 0.65 to 1.1 for eight in ten. About a quarter of those were measured as diffusivities, which we multiplied by our own heat capacities. For 19 oxide and nitride films the median was 0.8 too, but that range was 0.5 to 1.6, and it predicted the changes between one laboratory's films no better than assuming none. In–Zn and In–Ga–Zn oxides read 0.45 to 0.75, and no oxide of Hf or Zr could be checked. Other temperatures are nearly unchecked, and the cold values can be much lower still, as Si₃N₄'s was at 100 K.", "at_300_k_w_per_m_k": 0.716, "along_x_y_and_z_at_300_k_w_per_m_k": [0.648, 0.707, 0.793], "by_temperature_w_per_m_k": {"100 K": 0.407, "150 K": 0.53, "200 K": 0.612, "250 K": 0.671, "300 K": 0.716, "400 K": 0.779, "500 K": 0.819, "600 K": 0.846}}, "dielectric_response": {"method": "Perturbation theory in r²SCAN+rVV10 by our DFT code, on a shifted 2×2×2 mesh, with the ions' part from the harmonic modes at Γ. One soft mode can dominate that part in a cell.", "known_error": "These weren't themselves checked against measurements. In 356 oxide cells both constants were a median 2% above those of a method in VASP, whose static constant erred by about 25% against measured oxides. That one was 1.6 to 1.8 times too high for five of nine films with much La or Zr, and only 0.4 to 0.6 of the four highest measured constants, those of Nb₂O₅, SrTa₂O₆, LaLuO₃ and a bismuth borate.", "electronic_dielectric_constant": 2.39, "static_dielectric_constant": 4.91, "mean_born_charges_e": {"B": 2.09, "O": -1.73, "Si": 3.28, "Zr": 4.19}}, "notes_on_the_results": {"caution": ["In this cell, as last relaxed in r²SCAN+rVV10 by our DFT code, boron has only two neighbours within 2 Å at 1 of 2 sites. The learned potential's fast quench often leaves such atoms, which a real glass needn't have. In r²SCAN+rVV10, cells with them typically have a harmonic mode at 1,800 to 2,100 cm⁻¹, which cells without them lack."]}, "run_times": ["r²SCAN+rVV10 relaxation, perturbation theory with a field and Allen–Feldman sums in our DFT code (98 atoms): 528 s on 16 vCPUs (AMD EPYC)."]}